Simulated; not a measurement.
{"formula": "AuSn", "space_group": "Fm-3m", "property": "orbital make-up of the electronic states", "method": {"name": "r²SCAN, with Löwdin's projections of the states", "program": "our DFT code", "known_error": "In our tests on 61 crystals, our DFT code and VASP agreed within 0.05 eV on a centre and 1 point on a share nine times in ten, but another choice of orbitals often changes a share by 10 to 60% of itself, and typically moves a centre by 0.1 eV, or by 0.3 for an early metal's d and 0.7 for a metal's p."}, "notes": ["Our DFT code projects the states on free atoms' orbitals, made orthogonal by Löwdin's method, and our own script averages over energy, so counts and shares are approximate.", "A shell's centre is the mean energy of the middle 80% of its filled states, over all its element's atoms, and its marks are the means around their 10% and 90% points. Its count includes its share of the bonds, so a formally empty shell has one too.", "Energies are from the Fermi level, and states are counted down to −12 eV, or −17 for Sn 5s and Sn 5p. A shell may have gaps between its marks, so its centre is a mean and needn't be a level. Weight in a distant band can pull a mark far out, and the centre too.", "Densities of states are of both spins, and are converged to about 5%, except beside narrow peaks and in dips. Those at the Fermi level are averaged over about 0.1 eV, so beside a steep edge they take in its tail.", "The rest of the states lies in shells that aren't named, such as most elements' outer s, or in no orbital, as between the atoms. Most metals' empty p shells aren't projected on, so their neighbours' counts and shares take in part of that weight.", "These states are calculated without spin–orbit coupling, which would split Au 5d and Sn 5p."], "values": {"filled_shells": {"Au 5d": {"electrons_per_atom": 9.6, "centre_eV": -4.9, "lower_mark_eV": -5.9, "upper_mark_eV": -3.8}, "Sn 5s": {"electrons_per_atom": 1.7, "centre_eV": -6.98, "lower_mark_eV": -9.5, "upper_mark_eV": -1.7}, "Sn 5p": {"electrons_per_atom": 2.5, "centre_eV": -3.44, "lower_mark_eV": -6.8, "upper_mark_eV": -0.4}}, "states_at_the_fermi_level_per_eV_per_atom": 0.43, "mean_states_per_eV_per_atom_in_ranges_from_the_fermi_level": {"−1.5 to 0 eV": 0.39, "−0.3 to 0 eV": 0.45, "0 to 0.3 eV": 0.44, "0 to 1.5 eV": 0.43}, "shares_at_the_fermi_level_percent": {"Sn 5p": 70, "Au 5d": 10, "Sn 5s": 8, "the rest": 11}, "states_at_the_fermi_level_per_eV_per_atom_of_its_element": {"Au 5d": 0.088, "Sn 5s": 0.069, "Sn 5p": 0.6}}, "structure": {"cell": {"a": 5.692}, "sites": [["Au", "4a", 0, 0, 0], ["Sn", "4b", 0.5, 0.5, 0.5]], "relaxed_in": "r²SCAN", "starting_structure": "a calculated one from the Open Quantum Materials Database"}, "ground_state": {"method": "r²SCAN", "program": "our DFT code", "energy_above_hull_meV_per_atom": 43, "magnetic_order": "none"}, "notes_on_the_results": {"notes": ["Within 1.5 eV of the Fermi level the density of states, per eV and atom and averaged over about 0.1 eV, is highest (0.46) at −0.30 eV. Within 1.5 eV of the Fermi level it is lowest (0.34) at the lower end of that range.", "The remaining notes are on the crystal's structure and ground state.", "The crystal lies 43 meV per atom above another structure of this formula, a measured one (COD 1510301) in space group P6_3/mmc."]}, "run_times": {"this_property": ["Our DFT code, r²SCAN single point with density of states (2 atoms, 11×11×11 k-mesh, 20×20×20 k-mesh for the density of states): 5 s on 4 vCPUs (Intel Xeon)."]}}